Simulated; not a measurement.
{"formula": "HgInSCl", "space_group": "R3m", "property": "spin–orbit splittings at the band edges", "method": {"name": "r²SCAN with spin–orbit coupling", "program": "dft", "known_error": "In our tests on 11 semiconductors with no atom heavier than tellurium, r²SCAN's split-off energies were typically 5% under the measured ones (in Carrier and Wei, arXiv:cond-mat/0403409), while its gaps are usually too narrow, and its spin splittings have had only one test against measurement (Sakano et al., arXiv:1205.3005)."}, "notes": ["The bands, and so the gap, were made self-consistent with spin–orbit coupling, with no atom moved.", "Coordinates of k are in the reciprocal axes of the conventional cell.", "The remaining notes are on the crystal's structure and ground state.", "The gap in r²SCAN+rVV10 is typically 20 to 30% too narrow, by our tests."], "structure": {"cell": {"a": 3.75, "c": 26.579}, "sites": [["Hg", "3a", 0, 0, 0], ["In", "3a", 0, 0, 0.4897], ["S", "3a", 0, 0, 0.7762], ["Cl", "3a", 0, 0, 0.2199]], "relaxed_in": "r²SCAN+rVV10", "starting_structure": "a calculated one from the Alexandria database"}, "values": {"r²SCAN_gap_without_the_coupling_eV": 1.3, "r²SCAN_gap_with_the_coupling_eV": 1.3, "valence_top_at": "near k = (0.33, 0.31, 0.14)", "conduction_bottom_at": "near k = (0.49, 0, 0.51)", "valence_spin_splitting_meV": 5, "conduction_spin_splitting_meV": 7, "conduction_spin_splitting_coefficient_α_eV_Å": 0.19}, "ground_state": {"method": "r²SCAN+rVV10", "program": "dft", "energy_above_hull_meV_per_atom": 77, "magnetic_order": "none"}, "notes_on_the_results": {"notes": ["Without the coupling, neither edge is a threefold level that lies clear of the other bands, so no split-off energy is given.", "Spins at the valence edge: the band's two branches lie 5.0 meV apart. The edge is a valley away from the k-points at which time reversal makes them meet, so it has no linear coefficient.", "Spins at the conduction edge: the band's two branches lie 6.6 meV apart. The edge lies 0.018 Å⁻¹ from the zone-boundary point k = (0.5, 0, 0.5), where time reversal makes them meet, and 1.7 meV lower than the band there. Near that point they part by 2αk, with a linear coefficient α of 0.19 eV Å roughly along [2 1 0], 0.06 along [0 1 0], and next to nothing at right angles to both. The spins keep mostly to one axis, along [0 1 0]. Their component along it makes up 91% of their squared length, with each direction of k weighted by its splitting squared. The points that are equivalent to it, or nearly, have other axes, and over them all the share is 50%. Rashba's pattern makes up 79% of the spins' squared length, with the same weights.", "The remaining notes are on the crystal's structure and ground state.", "The crystal's relaxation began in space group Cm with 4 atoms in the primitive cell, and ended within 0.03 Å of the higher symmetry of space group R3m."]}, "run_times": {"this_property": ["r²SCAN single point, 2 runs (4 atoms): 9 s (100 k-points) and 18 s (400 k-points) on 4 vCPUs (Intel Xeon).", "r²SCAN single point with band energies, 3 runs (4 atoms, 100 k-points): from 11 s (bands at 30 k-points) to 20 s (bands at 165 k-points) on 4 vCPUs (Intel Xeon), summing to 45 s.", "r²SCAN+SOC single point with band energies (4 atoms, 100 k-points, with a search for the band edges over many further k-points): 12 s on 16 vCPUs (AMD EPYC).", "Together these used 8.0 vCPU-minutes."]}}